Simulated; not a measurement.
{"formula": "CePu2Br6", "space_group": "C2/m", "property": "band gap", "method": {"name": "HSE06, without phonons or spin–orbit coupling", "program": "dft"}, "notes": ["HSE06 exaggerates a metal's splitting of the spins, and can make a half-metal of one that really has no such gap, or no moments.", "The calculation keeps the crystal's symmetry, so it could miss a gap that needs orbitals or charges to order, or atoms to pair.", "The remaining notes are on the crystal's structure and ground state.", "r²SCAN leaves the 4f electron of trivalent Ce at the Fermi level, which can make an insulator a metal. A partly filled 4f shell has several states in r²SCAN, and a calculation can end in one that is up to 0.1 eV per atom above the lowest.", "A partly filled 5f shell has several states in r²SCAN, and a calculation can end in one that is up to 0.1 eV per atom above the lowest, with another gap and another ranking of the magnetic orders. In our tests, r²SCAN's volumes for metals with moments on plutonium ran from 6% too small to 10% too large.", "The ground state's moments on plutonium are the spins alone, without the orbital moments that spin–orbit coupling brings. The real moments on plutonium, and their order, may be quite different, and in many such metals they vanish.", "Spin–orbit coupling, which is left out, splits the 5f bands of plutonium, and DFT can miss strong correlation in them, so the real states at the Fermi level may be quite different.", "Without a U, r²SCAN+rVV10 can turn an insulating oxide or halide with moments into a metal.", "r²SCAN+rVV10 can give a metal moments that are too large, or that the real one lacks, and can choose the wrong order."], "caution": "Some of these results are doubtful; see the notes after them.", "values": {"band_gap_eV": 0.0, "gap_of_one_spin_eV": 4.87}, "structure": {"cell": {"a": 18.191, "b": 3.909, "c": 8.369, "beta": 102.4}, "sites": [["Ce", "2a", 0, 0, 0], ["Pu", "4i", 0.3194, 0, 0.6367], ["Br", "4i", 0.1686, 0, 0.0837], ["Br", "4i", 0.1553, 0, 0.6139], ["Br", "4i", 0.5096, 0, 0.2762]], "relaxed_in": "r²SCAN+rVV10", "starting_structure": "a calculated one from the Alexandria database"}, "ground_state": {"method": "r²SCAN+rVV10", "program": "dft", "energy_above_hull_meV_per_atom": 59, "band_gap_eV": 0.0, "magnetic_order": "ferromagnetic", "kind_of_order_is_decided_in_this_method": false}, "notes_on_the_results": {"notes": ["The bands touch, cross or nearly do, so any gap is under 0.05 eV.", "The band edges aren't followed once the gap has closed, so how far the bands overlap or have crossed is unknown.", "It is a half-metal in HSE06: the minority spin has a gap of 4.87 eV, with the Fermi level about 4.6 eV above the gap's lower edge.", "In r²SCAN+rVV10 it is a half-metal too.", "The remaining notes are on the crystal's structure and ground state.", "The crystal's relaxation moved far from the starting structure.", "The magnetic order is undecided, since the states that were compared may fill their orbitals differently.", "An earlier run with moments ended about 17 meV per atom below the ground state that is given, in a state of the electrons that the final runs didn't find again. So the crystal's energy is probably too high by about that, and the differences between its magnetic orders are in doubt."], "on_the_method": {"known_error": "In our tests HSE06 and r²SCAN disagreed on which magnets are half-metals, as on Co₂MnSi and Co₂FeSi, and we have no test of one spin's gap against measurement."}}, "run_times": {"this_property": ["HSE06 single point with band energies, with its SCF unconverged, 2 runs (9 atoms, 64 k-points, bands at 6 k-points, spin-polarised): 87 s to 2.9 min each on 16 vCPUs (Intel Xeon).", "PBEsol+U single point, 2 runs (9 atoms, 10 k-points, spin-polarised): 21 to 71 s each on 4 vCPUs (Intel Xeon).", "PBEsol+U search for the lowest filling of the orbitals (9 atoms, 10 k-points, spin-polarised, light settings): 5.0 min on 4 vCPUs (Intel Xeon).", "HSE06 single point with band energies, 2 runs (9 atoms, 64 k-points, spin-polarised): 40 min (bands at 6 k-points) and 41 min (bands at 14 k-points) on 32 vCPUs (Intel Xeon).", "Together these used 45 vCPU-hours."]}}